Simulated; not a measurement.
{"formula": "TlHgF6", "space_group": "P-1", "property": "band gap", "method": {"name": "HSE06, without phonons or spin–orbit coupling, but for the values that name the coupling", "program": "dft", "known_error": "We have no test on such magnets, and in our tests on 44 magnetic insulators of 3d metals HSE06 missed the measured gap by 0.7 eV on average."}, "notes": ["Whether the gap is direct is judged in the zone of the magnetic cell, which is twice as large as the crystal's primitive cell and folds its bands.", "That is with the moments along c, and is only an estimate, since a magnet's band edges may be other states in the two methods.", "The remaining notes are on the crystal's structure and ground state.", "r²SCAN+rVV10 can choose the wrong magnetic order, or give one to a crystal that really has none."], "values": {"band_gap_eV": 1.96, "gap_type": "indirect", "least_direct_gap_eV": 2.02, "band_gap_with_spin_orbit_eV": 1.93, "sizes_of_the_largest_moments_within_atomic_spheres_μB": {"Hg": 0.36, "F": 0.16}}, "structure": {"cell": {"a": 4.894, "b": 5.25, "c": 5.916, "alpha": 68.96, "beta": 65.18, "gamma": 63.12}, "sites": [["Tl", "1a", 0, 0, 0], ["Hg", "1h", 0.5, 0.5, 0.5], ["F", "2i", 0.0907, 0.4113, 0.7493], ["F", "2i", 0.2401, 0.9431, 0.2356], ["F", "2i", 0.448, 0.7301, 0.7439]], "relaxed_in": "r²SCAN+rVV10", "starting_structure": "a calculated one from the Alexandria database"}, "ground_state": {"method": "r²SCAN+rVV10", "program": "dft", "energy_above_hull_meV_per_atom": 86, "band_gap_eV": 0.79, "band_gap_with_spin_orbit_eV": 0.76, "magnetic_order": "antiferromagnetic"}, "notes_on_the_results": {"notes": ["The gap with spin–orbit coupling is HSE06's, less the 0.03 eV that the coupling takes from the gap in r²SCAN+rVV10 on this structure."]}, "run_times": {"this_property": ["HSE06 single point with band energies (16 atoms, 40 k-points, bands at 8 k-points, spin-polarised): 81 s on 16 vCPUs (Intel Xeon)."]}}